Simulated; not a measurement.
{"formula": "Ca(BH4)2", "space_group": "I-42d", "property": "effective masses", "method": {"name": "r²SCAN without spin–orbit coupling or phonons, as the bare bands' conductivity masses, averaged over each edge's carriers at 300 K", "program": "The DFT code and BoltzTraP2 26.3.1", "known_error": "In our tests against HSE06 with spin–orbit coupling, r²SCAN's mean masses were 8% off for the electrons of 12 semiconductors and 13% off for the holes of nine, which were mostly too light."}, "notes": ["A carrier's mass is the harmonic mean over directions.", "The distance to the next band is the least at one k-point, among the states within 0.1 eV of the edge.", "The remaining notes are on the crystal's structure and ground state.", "The gap in r²SCAN is typically 20 to 30% too narrow, by our tests."], "caution": "The crystal's structure or ground state is in some doubt; see the notes after the results.", "structure": {"cell": {"a": 5.861, "c": 12.893}, "sites": [["Ca", "4a", 0, 0, 0], ["B", "8c", 0, 0, 0.2245], ["H", "16e", 0.1014, 0.1383, 0.8287], ["H", "16e", 0.1096, 0.1264, 0.28]], "relaxed_in": "r²SCAN", "starting_structure": "a calculated one from the Materials Project"}, "values": {"electron_mass_mₑ": 0.91, "electron_masses_by_direction_mₑ": {"in the ab plane": 0.74, "along c": 1.7}, "electron_density_of_states_mass_mₑ": 1.4, "effective_density_of_conduction_states_at_300_K_per_cm3": 4.2e+19, "conduction_bottom_at": "Γ", "distance_to_the_next_conduction_band_eV": 0.05, "hole_mass_mₑ": 1.9, "hole_masses_by_direction_mₑ": {"in the ab plane": 1.8, "along c": 2.5}, "hole_density_of_states_mass_mₑ": 2.9, "effective_density_of_valence_states_at_300_K_per_cm3": 1.2e+20, "valence_top_at": "Γ", "distance_to_the_next_valence_band_eV": 0.0}, "ground_state": {"method": "r²SCAN", "program": "dft", "energy_above_hull_meV_per_atom": 27, "magnetic_order": "none"}, "notes_on_the_results": {"notes": ["Two bands meet at the valence top, to within 5 meV.", "The remaining notes are on the crystal's structure and ground state.", "The crystal lies 27 meV per atom above another structure of this formula, one from the Materials Project in space group Fddd."]}, "run_times": {"this_property": ["r²SCAN single point with band energies, 2 runs (22 atoms, 75 k-points): 11 s (bands at 31 k-points) and 12 s (bands at 30 k-points) on 4 vCPUs (AMD EPYC).", "r²SCAN single point with band energies, 4 runs (22 atoms, 75 k-points): from 8 s (bands at 170 k-points) to 15 s (bands at 320 k-points) on 16 vCPUs (AMD EPYC), summing to 46 s.", "BoltzTraP2, band interpolation and Boltzmann transport (22 atoms, 9 bands, 453 irreducible k-points): 16 s on 4 vCPUs (AMD EPYC).", "Together these used 15 vCPU-minutes."]}}